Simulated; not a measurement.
{"material": "amorphous Sc₀.₈Ta₀.₂O₁.₇ on GaN", "family": "amorphous insulators on GaN and silicon carbide", "design": {"channel": "GaN", "host": "Sc", "guest": "Ta", "share": 0.2, "nitrogen": 0}, "what": "one cell of amorphous Sc₀.₈Ta₀.₂O₁.₇", "formula": "Sc32Ta8O68", "method": "Quenched from the melt with the learned potential PET-MAD, which also gave the vibrations, and relaxed with its cell in r²SCAN (our DFT code). The gap with vibrations is from one snapshot, so its difference from the gap at rest is noisy. A gap is at Γ. It passes over one filled level for every 20 anions, and up to as many empty ones that are spread over fewer than ten atoms. Our DFT code is version 0.2.0, and VASP is version 6.6.1, in our patched build r10. PET-MAD gives forces in two ways, as the gradient of its energy and by a quicker direct prediction, which needn't agree with it. This cell was quenched with the gradient, and the glasses in the method's own check against measurements with the direct forces. The optical permittivity is from r²SCAN in VASP.", "check_against_measurements": {"summary": "Barriers for holes were compared with 18 photoemission values from three groups, mostly of simple oxides on GaN. A change of insulator within one group's values was 0.63 eV off, against 1.03 eV for predicting no change, but among the metal oxides alone it was hardly better than predicting no change. Barriers for electrons failed the same check (1.6 eV off, no better than no change), and oxynitrides, the interface's own dipole and the other properties are unchecked.", "properties": {"barrier for holes": {"bar": "missed, with an error in a change of 0.63 eV, where 0.5 was allowed and predicting no change gives 1.03", "least_change_taken_as_resolved": "0.65 eV"}}, "failed": {"barrier for electrons": "an error in a change of 1.63 eV, against a bar of 0.50 and 1.60 for predicting no change"}}, "known_limit": "Against 12 measured cases on GaN and SiC, ten of this method's conduction edges were within about 0.8 eV, as often high as low. MgO's was about 3 eV too low, and that of an oxide of Al and Ti 1.5 eV too high. So a change in the barrier for electrons between insulators was no better than predicting none.", "caveats": ["By our own rule, a cell is partly crystallised if its cations' strongest Bragg peak is over half a perfect crystal's. Glassy ones have 0.15 to 0.4 of it, and some lie between.", "The hybrid's gaps of these glasses can miss those of real films by about 2 eV either way. Silica's is 9.9 eV against a measured 8.9 (Afanas'ev and Stesmans, 2000), and MgO's barriers on GaN are 2.3 eV for holes and 0.1 for electrons, against a measured 1.2 and 2.8 (Supardan and colleagues, 2019)."], "quench_ps": 14.1, "partly_crystallised": false, "density_g_cm3": 4.919, "optical_permittivity_zz": 4.34, "gap_ev": {"r2scan": 4.107, "hse06": 5.202, "dielectric_dependent_pbe0": 5.787, "dielectric_dependent_pbe0_with_vibrations": 5.588}, "cations": {"Sc": {"anions_around": 6.062, "median_bond_angstrom": 2.129}, "Ta": {"anions_around": 6.125, "median_bond_angstrom": 1.97}}, "largest_force_left_ev_angstrom": 0.06, "structure_from_learned_potential": {"lattice_angstrom": [[11.138, 0.0, 0.0], [0.0, 11.138, 0.0], [0.0, 0.0, 11.138]], "sites_fractional": [["Ta", 0.9391, 0.1421, 0.3903], ["O", 0.0331, 0.2042, 0.5222], ["O", 0.6419, 0.8023, 0.7841], ["Sc", 0.1946, 0.0983, 0.5115], ["Sc", 0.0033, 0.0514, 0.7744], ["Ta", 0.1108, 0.3453, 0.6169], ["O", 0.5586, 0.0465, 0.8888], ["Sc", 0.4404, 0.0062, 0.4844], ["Sc", 0.6859, 0.24, 0.4962], ["O", 0.6637, 0.1582, 0.6495], ["Sc", 0.5634, 0.51, 0.5138], ["O", 0.3646, 0.1261, 0.6106], ["O", 0.657, 0.6845, 0.2377], ["Sc", 0.7756, 0.8591, 0.8915], ["Sc", 0.8628, 0.7109, 0.5569], ["Sc", 0.7773, 0.4431, 0.7281], ["Ta", 0.4915, 0.7871, 0.7209], ["O", 0.8761, 0.5767, 0.6723], ["Sc", 0.7204, 0.3003, 0.1588], ["O", 0.8108, 0.0709, 0.4766], ["O", 0.8128, 0.1215, 0.2331], ["O", 0.9167, 0.4779, 0.8893], ["O", 0.207, 0.6395, 0.3775], ["Sc", 0.6358, 0.7607, 0.4141], ["O", 0.1231, 0.5103, 0.6866], ["O", 0.2679, 0.6879, 0.6077], ["Sc", 0.1917, 0.8525, 0.6752], ["O", 0.3215, 0.8193, 0.0073], ["O", 0.4946, 0.8685, 0.3674], ["O", 0.2852, 0.9091, 0.5184], ["O", 0.6947, 0.7412, 0.019], ["O", 0.8317, 0.9871, 0.7656], ["O", 0.6457, 0.251, 0.9976], ["O", 0.5783, 0.9575, 0.1427], ["Sc", 0.6612, 0.1826, 0.8266], ["O", 0.4401, 0.4865, 0.6399], ["O", 0.4304, 0.6397, 0.1284], ["O", 0.883, 0.2932, 0.0673], ["O", 0.8346, 0.9328, 0.0588], ["Sc", 0.1085, 0.6121, 0.5302], ["O", 0.2414, 0.3018, 0.5224], ["O", 0.8144, 0.2826, 0.8084], ["O", 0.5018, 0.273, 0.7931], ["Ta", 0.9556, 0.3057, 0.9079], ["Sc", 0.4315, 0.8529, 0.1714], ["O", 0.3506, 0.8932, 0.7734], ["O", 0.1085, 0.338, 0.9956], ["Ta", 0.7797, 0.8002, 0.1588], ["O", 0.4726, 0.6041, 0.3684], ["Sc", 0.27, 0.2983, 0.9199], ["O", 0.1594, 0.4439, 0.2545], ["O", 0.6706, 0.4315, 0.3068], ["Sc", 0.3037, 0.548, 0.7377], ["O", 0.9236, 0.4759, 0.242], ["O", 0.1113, 0.9169, 0.8567], ["Sc", 0.8487, 0.4745, 0.4111], ["O", 0.0746, 0.0226, 0.384], ["O", 0.1825, 0.6521, 0.8663], ["O", 0.5117, 0.7157, 0.5689], ["O", 0.2843, 0.8451, 0.2734], ["O", 0.9624, 0.6467, 0.418], ["O", 0.434, 0.4155, 0.2358], ["Sc", 0.6608, 0.0335, 0.2829], ["O", 0.5292, 0.9518, 0.64], ["O", 0.5092, 0.3299, 0.475], ["O", 0.971, 0.1286, 0.9349], ["O", 0.3228, 0.1114, 0.3613], ["O", 0.8457, 0.2901, 0.3967], ["Sc", 0.0383, 0.3513, 0.1745], ["Sc", 0.4476, 0.2485, 0.3277], ["Sc", 0.2123, 0.0039, 0.2555], ["Sc", 0.5074, 0.116, 0.0543], ["O", 0.1164, 0.015, 0.6472], ["O", 0.6587, 0.5017, 0.8445], ["Sc", 0.3011, 0.5435, 0.2524], ["Ta", 0.2282, 0.9628, 0.9719], ["O", 0.7132, 0.4052, 0.5682], ["Sc", 0.0057, 0.6298, 0.7931], ["O", 0.7429, 0.8358, 0.5403], ["Sc", 0.9405, 0.0827, 0.1041], ["O", 0.1922, 0.6214, 0.1137], ["O", 0.6433, 0.4764, 0.0777], ["O", 0.0431, 0.2555, 0.7558], ["Sc", 0.0432, 0.611, 0.2559], ["Ta", 0.3014, 0.643, 0.9877], ["O", 0.4082, 0.2684, 0.0233], ["Sc", 0.3429, 0.7535, 0.4403], ["O", 0.1124, 0.9908, 0.0937], ["O", 0.0328, 0.1853, 0.2353], ["O", 0.3469, 0.0191, 0.111], ["O", 0.5768, 0.1966, 0.2105], ["O", 0.755, 0.8776, 0.308], ["O", 0.0349, 0.7471, 0.6428], ["O", 0.3513, 0.4816, 0.9336], ["Sc", 0.7185, 0.9873, 0.6223], ["O", 0.7253, 0.6105, 0.4684], ["O", 0.5708, 0.1119, 0.4192], ["O", 0.2792, 0.1042, 0.8881], ["Sc", 0.4244, 0.0593, 0.7658], ["Sc", 0.405, 0.3079, 0.6324], ["Sc", 0.7642, 0.5847, 0.9587], ["O", 0.0197, 0.4379, 0.506], ["O", 0.9169, 0.7117, 0.1645], ["O", 0.8773, 0.7173, 0.8801], ["Ta", 0.5654, 0.5367, 0.2235], ["O", 0.4203, 0.673, 0.8273], ["O", 0.2626, 0.3511, 0.745], ["Sc", 0.5271, 0.3892, 0.9428]]}, "structure_after_r2scan": {"lattice_angstrom": [[10.751, -0.039, 0.194], [-0.039, 11.541, -0.023], [0.194, -0.023, 10.816]], "sites_fractional": [["Ta", 0.9391, 0.1486, 0.3789], ["O", 0.0341, 0.2296, 0.4941], ["O", 0.6206, 0.7968, 0.793], ["Sc", 0.1863, 0.1148, 0.5053], ["Sc", 0.98, 0.0619, 0.7783], ["Ta", 0.097, 0.3491, 0.6297], ["O", 0.5593, 0.0476, 0.8915], ["Sc", 0.4349, 0.0104, 0.4764], ["Sc", 0.6624, 0.2355, 0.4861], ["O", 0.6162, 0.1639, 0.656], ["Sc", 0.5658, 0.5023, 0.5045], ["O", 0.3548, 0.1229, 0.605], ["O", 0.7193, 0.6626, 0.2321], ["Sc", 0.6789, 0.9189, 0.9343], ["Sc", 0.8591, 0.7129, 0.5791], ["Sc", 0.7995, 0.4455, 0.7094], ["Ta", 0.4645, 0.7848, 0.7112], ["O", 0.8246, 0.6246, 0.7368], ["Sc", 0.7317, 0.2779, 0.1839], ["O", 0.8294, 0.0896, 0.5023], ["O", 0.8158, 0.1056, 0.228], ["O", 0.9669, 0.4624, 0.8327], ["O", 0.2297, 0.6329, 0.3862], ["Sc", 0.6609, 0.7552, 0.3975], ["O", 0.1482, 0.5127, 0.6444], ["O", 0.2893, 0.7174, 0.6353], ["Sc", 0.1768, 0.8752, 0.6809], ["O", 0.303, 0.7979, 0.0084], ["O", 0.5133, 0.8634, 0.3431], ["O", 0.2815, 0.9054, 0.5073], ["O", 0.6495, 0.7697, 0.0291], ["O", 0.7893, 0.0236, 0.7773], ["O", 0.6373, 0.2536, 0.0042], ["O", 0.5855, 0.9688, 0.1093], ["Sc", 0.6799, 0.1769, 0.8246], ["O", 0.4317, 0.4786, 0.6288], ["O", 0.436, 0.6461, 0.1295], ["O", 0.8765, 0.3451, 0.0728], ["O", 0.8397, 0.924, 0.0363], ["Sc", 0.133, 0.6491, 0.5496], ["O", 0.2351, 0.2979, 0.5307], ["O", 0.8087, 0.2985, 0.811], ["O", 0.4618, 0.262, 0.8191], ["Ta", 0.9546, 0.3175, 0.9205], ["Sc", 0.4468, 0.8395, 0.1485], ["O", 0.3367, 0.9011, 0.7914], ["O", 0.1171, 0.3317, 0.9951], ["Ta", 0.8167, 0.7771, 0.1248], ["O", 0.496, 0.6023, 0.3549], ["Sc", 0.2882, 0.2823, 0.9264], ["O", 0.2423, 0.374, 0.2805], ["O", 0.6967, 0.4373, 0.2774], ["Sc", 0.3023, 0.5343, 0.7479], ["O", 0.9861, 0.4791, 0.278], ["O", 0.0954, 0.9316, 0.8564], ["Sc", 0.848, 0.4624, 0.4124], ["O", 0.0695, 0.0304, 0.3707], ["O", 0.1739, 0.6246, 0.8837], ["O", 0.5171, 0.7233, 0.5564], ["O", 0.2936, 0.8294, 0.2654], ["O", 0.9819, 0.659, 0.4452], ["O", 0.4707, 0.4231, 0.2024], ["Sc", 0.66, 0.0089, 0.2706], ["O", 0.5138, 0.9433, 0.6415], ["O", 0.4967, 0.3184, 0.4539], ["O", 0.9457, 0.1439, 0.9463], ["O", 0.3229, 0.1041, 0.353], ["O", 0.8215, 0.2837, 0.3657], ["Sc", 0.086, 0.3576, 0.1843], ["Sc", 0.3978, 0.2691, 0.2806], ["Sc", 0.2202, 0.9841, 0.2541], ["Sc", 0.5016, 0.1253, 0.0626], ["O", 0.092, 0.0212, 0.6353], ["O", 0.638, 0.4873, 0.8018], ["Sc", 0.3264, 0.5269, 0.265], ["Ta", 0.237, 0.9513, 0.9612], ["O", 0.7046, 0.3951, 0.556], ["Sc", 0.9872, 0.6383, 0.8373], ["O", 0.7544, 0.8415, 0.532], ["Sc", 0.9527, 0.0602, 0.1014], ["O", 0.1994, 0.5729, 0.135], ["O", 0.6369, 0.5254, 0.0296], ["O", 0.038, 0.2384, 0.7498], ["Sc", 0.0635, 0.6359, 0.2745], ["Ta", 0.3055, 0.6275, 0.9981], ["O", 0.3662, 0.2412, 0.0885], ["Sc", 0.3634, 0.7603, 0.4265], ["O", 0.1166, 0.9766, 0.0959], ["O", 0.0307, 0.197, 0.2162], ["O", 0.3523, 0.9946, 0.0993], ["O", 0.5726, 0.1818, 0.2313], ["O", 0.7656, 0.8663, 0.2734], ["O", 0.0317, 0.7501, 0.6758], ["O", 0.3646, 0.4724, 0.9397], ["Sc", 0.7033, 0.9953, 0.6033], ["O", 0.7354, 0.6058, 0.4808], ["O", 0.6078, 0.0627, 0.4419], ["O", 0.2819, 0.1006, 0.892], ["Sc", 0.4303, 0.0709, 0.761], ["Sc", 0.3954, 0.304, 0.6281], ["Sc", 0.6875, 0.6445, 0.8858], ["O", 0.9467, 0.425, 0.5714], ["O", 0.9771, 0.7469, 0.1738], ["O", 0.8599, 0.6798, 0.9683], ["Ta", 0.5947, 0.5451, 0.1972], ["O", 0.4215, 0.6657, 0.8353], ["O", 0.2462, 0.3571, 0.7542], ["Sc", 0.5466, 0.3979, 0.9297]]}, "run_times": ["r²SCAN and HSE06 on the channel's crystal in our DFT code (4 atoms): 11 s on 16 vCPUs (Intel Xeon).", "melt and quench of the insulator on the channel with PET-MAD, 10 runs (285 atoms): 604 to 3,430 s each on 16 vCPUs (AMD EPYC, Intel Xeon).", "r²SCAN relaxation of the stack in our DFT code, 10 runs (375 atoms): 436 to 1,107 s each on 16 vCPUs (AMD EPYC, Intel Xeon).", "melt, quench and vibrations of the glass with PET-MAD, on its energy's gradient, 6 runs (108 atoms): 2,922 to 3,204 s each on 4 vCPUs (Intel Xeon).", "r²SCAN relaxation of the glass in our DFT code, 6 runs (108 atoms): 87 to 781 s each on 16 vCPUs (AMD EPYC, Intel Xeon).", "levels of the glass in our DFT code, once with HSE06 and twice with dielectric-dependent PBE0, 6 runs (108 atoms): 212 to 793 s each on 16 vCPUs (AMD EPYC, Intel Xeon)."]}